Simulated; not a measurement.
{"formula": "GeSb2Te4", "space_group": "R3m", "property": "infrared spectrum", "method": {"name": "r²SCAN+rVV10, from the harmonic vibrations at Γ and the Born charges, with the response to a field in r²SCAN", "program": "dft", "known_error": "In our tests of r²SCAN on 200 measured infrared and Raman lines of 41 crystals, half of the frequencies were within 1.6% and nine in ten within 7%, soft ones worst, but no intensity was compared with a measurement."}, "notes": ["By symmetry, the optical modes are 6A1 + 6E, seen in both Raman and infrared spectra.", "Only a few kinds of bond are examined in naming a mode's motion, so it may also stretch others.", "The lines are at their harmonic, transverse frequencies. Stability away from Γ wasn't calculated. Intensities are areas, averaged over directions and for a mole of the formula as it's written. A relative one has the largest as 100. Brackets give the direction of the field that is absorbed. Only the main shares of the kinetic energy are given.", "The remaining notes are on the crystal's structure and ground state.", "Without spin–orbit coupling, a narrow gap in r²SCAN+rVV10 of a compound of Sb, Te, Hg or Tl can be too wide as well as too narrow.", "With spin–orbit coupling a gap in r²SCAN+rVV10 is usually too narrow, so it needn't be nearer the real one than the gap without."], "caution": "Some of these results are doubtful; see the notes after them.", "structure": {"cell": {"a": 4.243, "c": 41.948}, "sites": [["Ge", "3a", 0, 0, 0], ["Sb", "3a", 0, 0, 0.1452], ["Sb", "3a", 0, 0, 0.5739], ["Te", "3a", 0, 0, 0.2821], ["Te", "3a", 0, 0, 0.4379], ["Te", "3a", 0, 0, 0.7], ["Te", "3a", 0, 0, 0.8603]], "relaxed_in": "r²SCAN+rVV10", "starting_structure": "a calculated one from the Materials Project"}, "values": {"infrared_active_lines": 12, "strongest_line_cm-1": null}, "ground_state": {"method": "r²SCAN+rVV10", "program": "dft", "energy_above_hull_meV_per_atom": 15, "magnetic_order": "none"}, "notes_on_the_results": {"notes": ["In r²SCAN+rVV10 the least direct gap is only 0.26 eV, under our limit of 0.3 eV, below which the response to a field may not be converged. So the spectrum's numbers are only as calculated, and none but the number of lines counts as a value.", "The Born charges, as means over directions and each element's atoms, are 2.95 for Ge, 7.46 for Sb and −4.47 for Te. A line's dipole needn't follow from the mean Born charges, since their principal values run from 0.74 to 4.05 for Ge, from 3.60 to 10.24 for Sb and from −6.92 to −0.01 for Te.", "Spin–orbit coupling closes the gap in r²SCAN+rVV10, so these values, which leave it out, may be far off.", "The remaining notes are on the crystal's structure and ground state.", "Another structure of this formula, one from Alexandria in space group R-3m, lies 7 meV per atom below the crystal."]}, "run_times": {"this_property": ["r²SCAN+rVV10 finite-difference Γ-point phonons with their ground state (7 atoms, 196 k-points): 55 s on 16 vCPUs (AMD EPYC).", "r²SCAN DFPT permittivity and Born charges with their ground state (7 atoms, 196 k-points, 1,323-point k-mesh for the density and further k-points of its own for the field's response): 4.5 min on 16 vCPUs (AMD EPYC).", "Together these used 86 vCPU-minutes."]}}